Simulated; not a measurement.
{"formula": "Mg2SnSiP4", "space_group": "I-4", "property": "point defect", "of": {"defect": "O on P's site"}, "method": {"name": "HSE06 supercell at one k-point, with the atoms held where r²SCAN left them after a search in PBEsol, and corrected for its size", "program": "VASP 6.6.1, with our DFT code for the band gap and the permittivities, and pydefect 0.10.1 for the correction", "known_error": "Twenty donors' levels were 0.13 eV from measured ones on average, but the eight deeper than 0.1 eV were 0.3 off and the worst 1.2."}, "notes": ["Charges from +1 to −1 were calculated, in a supercell of 48 atoms whose images lie 10.7 Å apart. There, at one mean-value k-point, away from Γ, VASP relaxed nine defect structures with PBEsol, and then, with r²SCAN, the best at each charge that the defect held. A relaxation stops, often at its first step in the second functional, once it is predicted to gain under 4 meV more in the first or 8 meV in the second, and that gain is counted. One that runs out of steps may have up to 50 meV left. The size correction (after Kumagai and Oba) uses a static permittivity of 10.3 to 10.9 by axis.", "VASP then ran HSE06 on three of the defect's structures and on the perfect cell, with the atoms held. Those are the states that were stable in r²SCAN or might become so, and the hybrid hasn't tested any other charge. The valence-band top is the perfect cell's highest level, moved by r²SCAN's step from its k-point to the true top, and the gap of 2.3 eV is HSE06's by our DFT code. These values leave out spin–orbit coupling, which hardly changes the ground state's gap.", "Only the nearest neighbours are listed, so longer bonds may be left out.", "The remaining notes are on the crystal's structure and ground state.", "The gap in r²SCAN is typically 20 to 30% too narrow, by our tests."], "values": {"host_band_gap_eV": 2.34, "stable_charges": [1, 0, -1], "transition_levels": [{"charges": "+1/0", "above_valence_band_eV": 1.01, "below_conduction_band_eV": 1.33}, {"charges": "0/-1", "above_valence_band_eV": 1.28, "below_conduction_band_eV": 1.06}]}, "structure": {"cell": {"a": 5.8, "c": 10.888}, "sites": [["Mg", "2a", 0, 0, 0], ["Mg", "2c", 0, 0.5, 0.25], ["Sn", "2b", 0, 0, 0.5], ["Si", "2d", 0, 0.5, 0.75], ["P", "8g", 0.2287, 0.273, 0.8661]], "relaxed_in": "r²SCAN", "starting_structure": "a calculated one from the Open Quantum Materials Database"}, "ground_state": {"method": "r²SCAN", "program": "our DFT code", "energy_above_hull_meV_per_atom": 4, "magnetic_order": "none"}, "notes_on_the_results": {"notes": ["As the Fermi level rises through the gap, the defect's charge goes from +1 to 0, then −1. (+1/0) lies 1.01 eV above the valence-band top and 1.33 eV below the conduction-band bottom. (0/−1) lies 1.28 eV above the valence-band top and 1.06 eV below the conduction-band bottom.", "Counting from the valence-band top, the study from r²SCAN's energies, in the same gap, has (+1/0) at 0.94 eV; (0/−1) at 1.28 eV.", "At a charge of +1, it has 1 Si at 1.70 Å and 2 Mg at 2.10 Å, where P had 1 Si at 2.26 Å, 1 Sn at 2.52 Å and 2 Mg at 2.53 to 2.57 Å (of which 1 Sn is now 3.47 Å away), and lies 0.5 Å off the site. At a charge of 0, with one unpaired electron and 52% of the atoms' spin on one Sn, it has 1 Si at 1.69 Å and 2 Mg at 2.10 Å, where P had 1 Si at 2.26 Å, 1 Sn at 2.52 Å and 2 Mg at 2.53 to 2.57 Å (of which 1 Sn is now 3.20 Å away), and lies 0.6 Å off the site. At a charge of −1, it has 1 Si at 1.67 Å and 2 Mg at 2.07 Å, where P had 1 Si at 2.26 Å, 1 Sn at 2.52 Å and 2 Mg at 2.53 to 2.57 Å (of which 1 Sn is now 3.15 Å away), and lies 0.8 Å off the site."]}, "run_times": {"this_property": ["Our DFT code, r²SCAN single point (8 atoms, 4×4×4 k-mesh): 6 s on 4 vCPUs (AMD EPYC).", "Our DFT code, HSE06 single point with band energies (8 atoms, 4×4×4 k-mesh, bands at 2 k-points): 41 s on 16 vCPUs (AMD EPYC).", "Our DFT code, r²SCAN single point with band energies (8 atoms, 5×5×5 k-mesh, bands at 4 k-points): 9 s on 4 vCPUs (AMD EPYC).", "Our DFT code, r²SCAN DFPT Γ-point phonons, permittivity and Born charges with their ground state (8 atoms, 75 k-points, further k-points of its own for the field's response): 23 s on 16 vCPUs (AMD EPYC).", "pydefect, finite-size charge corrections, 10 runs: 2 to 3 s each on 4 vCPUs (AMD EPYC), summing to 28 s.", "Its runs, timed or not, include those on the perfect crystal, and the semilocal search for the defect's structures."]}}